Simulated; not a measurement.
{"material": "amorphous Al₅₅Zr₂₅Ba₂₀ oxynitride with 13% N", "family": "amorphous high-κ oxides", "design": {"base": "Al", "second": "Zr", "second_percent": 25, "third": "Ba", "third_percent": 20, "fourth": null, "fourth_percent": 0, "nitrogen": 13}, "nominal_atomic_percent": {"Al": 22.62, "Ba": 8.22, "N": 7.65, "O": 51.23, "Zr": 10.28}, "method": "The learned potential PET-MAD-S 1.6 cooled 6 melts of about 99 atoms (starting temperature 3800 to 4400 K) at 83 to 96 K/ps, with its pressure corrected to DFT's, to 45% of their starting temperature, and then to 300 K in a few ps. r²SCAN+rVV10 then relaxed each glass's atoms and volume at 0 K. Springs kept the hot anions from pairing. So fast a quench leaves more disorder than a real glass has, and the composition may really crystallise or unmix. VASP then calculated the cells in r²SCAN+rVV10 at one k-point, without spin. A cell counts as relaxed if no force is over 0.15 eV/Å. A learned potential proposes how the ions follow a strain or a field, and directions in which it slides are pinned. That can leave one cell's modulus a fifth too high. The moduli are Voigt's averages, an upper bound. Neighbours are counted within 1.32 times the cation's usual distance to its three nearest anions, and their means are over the cations. The mean bond length averages each kind of bond's median. The formation energy is from the elements' crystals and molecules, whose runs had their own cutoff and k-meshes, with no correction. The electrons' responses are plain r²SCAN's. The spectrum is of independent electrons on a finer mesh, with the empty bands raised by HSE06's shift. Tauc's line is fitted where α is 30,000 to 200,000 per cm, and no gap is given where it ends well below the cells' lowest transitions. The index is at 633 nm, from ε∞ in a finite field, with that spectrum's dispersion.", "check_against_measurements": {"summary": "Against measurements on dense films and bulk glasses of oxides and oxynitrides, this method's mean error, and its root-mean-square error in a change, were: density 1% low and 5% (45 cases); Young's modulus 18% low and 21% (29 cases); index 1% high and 3% (34 cases); dielectric constant κ 3% low and 37% (76 cases); Tauc gap 13% low and 23% (31 cases, and 1 with no value). Over amorphous materials of all sorts, they were 1% high and 2% for 50 bond lengths, and 1% high and 13% for 53 coordination numbers. No formation energy or thermal conductivity was compared.", "properties": {"density": {"bar": "met", "least_change_taken_as_resolved": "12%"}, "Young's modulus": {"bar": "missed, with an error in a change of 21% (23% among films), against a bar of 11% and 64% for predicting no change", "least_change_taken_as_resolved": "26%"}, "refractive index": {"bar": "missed, with an error in a change of 4.1% among films, against a bar of 3.5% and 19% for predicting no change", "least_change_taken_as_resolved": "7%"}, "dielectric constant κ": {"bar": "missed, with an error in a change of 37% (45% among films), against a bar of 15% and 90% for predicting no change", "least_change_taken_as_resolved": "57%"}, "Tauc gap": {"bar": "missed, with an error in a change of 23%, against a bar of 9% and 39% for predicting no change", "least_change_taken_as_resolved": "26%"}, "mean bond length": {"bar": "missed, with an error in a change of 2.7% among films, against a bar of 2% and 22% for predicting no change", "least_change_taken_as_resolved": "4%"}, "mean coordination number": {"bar": "missed, with an error in a change of 13% (15% among films), against a bar of 10% and 69% for predicting no change", "least_change_taken_as_resolved": "17%"}}}, "density_g_per_cm3": {"mean": 4.278, "standard_error": 0.02, "cells": 6}, "youngs_modulus_gpa": {"mean": 100.759, "standard_error": 1.184, "cells": 6}, "refractive_index": {"mean": 1.894, "standard_error": 0.005, "cells": 4}, "static_dielectric_constant": {"mean": 13.019, "standard_error": 0.525, "cells": 4}, "tauc_gap_ev": {"mean": 4.317, "standard_error": 0.084, "cells": 4}, "mean_coordination": {"mean": 5.273, "standard_error": 0.023, "cells": 6}, "mean_bond_length_angstrom": {"mean": 2.186, "standard_error": 0.005, "cells": 6}, "formation_energy_ev_per_atom": {"mean": -3.081, "standard_error": 0.012, "cells": 6}, "reuss_lower_bound_on_youngs_modulus_gpa": 89.287, "neighbours": {"Al": {"N": {"number": 0.681, "median_distance_angstrom": 1.854}, "O": {"number": 3.496, "median_distance_angstrom": 1.785}}, "Ba": {"N": {"number": 0.551, "median_distance_angstrom": 2.925}, "O": {"number": 7.122, "median_distance_angstrom": 2.824}}, "N": {"Al": {"number": 2.044, "median_distance_angstrom": 1.854}, "Ba": {"number": 0.6, "median_distance_angstrom": 2.925}, "Zr": {"number": 1.289, "median_distance_angstrom": 2.136}}, "O": {"Al": {"number": 1.542, "median_distance_angstrom": 1.785}, "Ba": {"number": 1.141, "median_distance_angstrom": 2.824}, "Zr": {"number": 0.961, "median_distance_angstrom": 2.117}}, "Zr": {"N": {"number": 0.951, "median_distance_angstrom": 2.136}, "O": {"number": 4.82, "median_distance_angstrom": 2.117}}}, "spectrum": {"note": "Near and below the gap it includes the defect states that so fast a quench leaves.", "photon_energy_ev": [3.3, 3.8, 4.3, 4.8, 5.3, 5.8, 6.3, 6.8, 7.3], "epsilon_2": [0.0, 0.001, 0.042, 0.191, 0.555, 1.094, 1.629, 2.26, 3.025]}, "notes_on_the_results": {"remarks": ["HSE06's highest filled and lowest empty levels at Γ, which may be a defect's, lie 4.36, 3.93, 3.80, 4.11 eV apart in the cells. It puts the six levels on each side of the gap 0.95 eV further apart, on average, than r²SCAN does.", "Tauc's line is fitted to the cells' mean r²SCAN spectrum of independent electrons, raised by that much, where α is 30,000 to 200,000 cm⁻¹. α first reaches 10,000 cm⁻¹ at 4.55 eV and 100,000 cm⁻¹ at 5.55 eV.", "The cells' own indices are 1.900, 1.898, 1.897, 1.880, and those cells' mean density is 4.291 g/cm³."]}, "run_times": ["melt and quench on the learned potential PET-MAD-S 1.6 (with VASP's single points, to correct its pressure), 6 runs (95 to 104 atoms): 3,603 to 7,290 s each on 4 vCPUs (AMD EPYC, Intel Xeon).", "r²SCAN+rVV10 relaxation in VASP, 6 runs (95 to 104 atoms): 446 to 1,384 s each on 16 vCPUs (AMD EPYC, Intel Xeon).", "r²SCAN response to a field in VASP, 4 runs (97 to 104 atoms): 1,178 to 1,923 s each on 16 vCPUs (AMD EPYC).", "r²SCAN+rVV10 force constants in VASP, 4 runs (97 to 104 atoms): 501 to 4,956 s each on 16 vCPUs (AMD EPYC).", "r²SCAN+rVV10 elastic constants in VASP, 6 runs (95 to 104 atoms): 721 to 1,207 s each on 16 vCPUs (AMD EPYC, Intel Xeon).", "HSE06 levels in VASP, 4 runs (97 to 104 atoms): 248 to 424 s each on 16 vCPUs (AMD EPYC).", "r²SCAN optical spectrum in VASP, 4 runs (97 to 104 atoms): 811 to 1,325 s each on 16 vCPUs (AMD EPYC)."]}